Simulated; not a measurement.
{"formula": "Mo15S19", "space_group": "P6_3/m", "property": "Bader charges", "method": {"name": "r²SCAN, with Bader's analysis of the density", "program": "our DFT code", "known_error": "In our tests on over 100 crystals, our DFT code's and VASP's mean charges of an element differed by 0.01 e in the median, and by about 0.3 e at most, in perchlorates, where our DFT code's match a calculation with all the electrons."}, "notes": ["Sites are numbered by element in the order of the structure's list, and are given only where an element's atoms differ by 0.05 e or more.", "A Bader charge is not an oxidation state: in a salt it's usually smaller, and in an alloy it also counts how the atoms share the space.", "Our own script averages the atoms' charges, and gives any maximum of the density on a bond between two like atoms of a non-metal or metalloid to those atoms.", "Electrons between the atoms, as in an electride, count as an atom's unless the density has a maximum there."], "caution": "The crystal's structure or ground state is in some doubt; see the notes after the results.", "structure": {"cell": {"a": 9.248, "c": 19.111}, "sites": [["Mo", "6h", 0.161, 0.5053, 0.25], ["Mo", "12i", 0.0157, 0.1738, 0.0632], ["Mo", "12i", 0.1733, 0.6814, 0.1302], ["S", "4e", 0, 0, 0.1598], ["S", "4f", "1/3", "2/3", 0.0337], ["S", "6h", 0.0392, 0.6896, 0.25], ["S", "12i", 0.0158, 0.3793, 0.1434], ["S", "12i", 0.0264, 0.3147, 0.5468]], "relaxed_in": "r²SCAN", "starting_structure": "a measured one from the Crystallography Open Database"}, "values": {"mean_charges_e": {"Mo": 1.03, "S": -0.81}, "charges_of_unlike_sites_e": {"Mo1": 0.88, "Mo2": 1.09, "Mo3": 1.05, "S1": -0.69, "S2": -0.72, "S3": -0.84, "S4": -0.85, "S5": -0.84}, "mean_basin_volumes_Å3": {"Mo": 13.4, "S": 25.0}}, "ground_state": {"method": "r²SCAN", "program": "our DFT code", "energy_above_hull_meV_per_atom": 73, "magnetic_order": "ferromagnetic", "kind_of_order_is_decided_in_this_method": false}, "notes_on_the_results": {"notes": ["The basins leave out 5% of the cell, where the density is under 0.001 electrons per bohr³.", "The remaining notes are on the crystal's structure and ground state.", "The magnetic order is undecided, since the lowest states are too close to rank with confidence. DFT often gives a metal weak moments that the real one lacks, so this one's may not be real."]}, "run_times": {"this_property": ["Our DFT code, r²SCAN single point with Bader charges (68 atoms, 81 k-points, spin-polarised): 5.3 min on 16 vCPUs (AMD EPYC)."]}}